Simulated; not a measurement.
{"formula": "LaIn7", "space_group": "Fm-3m", "property": "optical response and colour of a metal", "method": {"name": "r²SCAN", "program": "dft", "known_error": "In our tests on 21 metals, its reflectance near 633 nm missed the measured one by 4 percentage points in the median, but by 19 to 28 in copper, TiN and AuAl₂, and in an earlier test by 38 in VN."}, "notes": ["The spectrum is that of independent particles, without local fields or spin–orbit coupling. The free electrons' damping isn't calculated, but taken as 0.1 eV. The transitions between bands are smeared by 0.1 eV, and their lifetimes, which would smooth peaks and dips, are left out.", "A reflectance is a flat surface's at normal incidence, and the colour is that of its mirror reflection in daylight. They and ε are means over polarisations. The film is free-standing and has that mean ε, and the sunlight is AM1.5G. The sphere is far smaller than the wavelength, and a value for a range is a mean over photon energy.", "r²SCAN misplaces the f levels of La, so the transitions from or to them are unreliable.", "The lowest plasmon is taken as the first energy at which ε₁ rises through zero with an ε₂ under 2, or under 5 if that zero is sharp. The strongest peak of energy loss can lie far higher. Over 8 eV ε₁ often grazes zero, so the plasmon can be many eV wide, and another zero could have counted. Its energy hasn't been tested against measurement."], "structure": {"cell": {"a": 9.539}, "sites": [["La", "4a", 0, 0, 0], ["In", "4b", 0.5, 0.5, 0.5], ["In", "24d", 0, 0.25, 0.25]], "relaxed_in": "r²SCAN", "starting_structure": "a guess, made by putting other elements into a known structure and scaling its cell"}, "values": {"unscreened_plasma_energy_of_free_electrons_eV": 6.07, "lowest_plasmon_eV": 11.39, "interband_onset_eV": null, "reflectance_percent": {"450 nm": 75, "550 nm": 80, "633 nm": 82, "650 nm": 81}, "permittivity_at_633_nm": {"ε1": -29, "ε2": 22}, "interband_ε2": {"0.5 eV": 172, "0.75 eV": 90, "1 eV": 47, "1.25 eV": 39, "1.5 eV": 36, "2 eV": 19, "3 eV": 8.9, "5 eV": 3.7}, "plasmonic_quality_−ε1/ε2_at_633_nm": 1.4, "colour_CIELAB": {"L*": 92, "a*": 0, "b*": 4, "C*": 4}, "sunlight_absorbed_by_an_opaque_piece_percent": 20, "daylight_through_a_10_nm_film_percent": 19, "absorption_of_a_small_sphere_in_water_um2_per_um3": {"400 to 700 nm": 9.8, "700 to 1350 nm": 2.3}, "mean_interband_ε2_from_800_to_2500_nm": 69}, "ground_state": {"method": "r²SCAN", "program": "dft", "energy_above_hull_meV_per_atom": 61, "magnetic_order": "none"}, "notes_on_the_results": {"notes": ["With the transitions between bands, the lowest plasmon lies at 11.39 eV, where the mean ε₁ rises through zero and ε₂, with the free electrons' part, is 0.14.", "The mean ε₂ of the transitions between bands is already over 1 at 0.3 eV, the lowest energy that is looked at, so no onset is given. A clear window, in which it stays under 1 just above the plasmon, is looked for only where the plasmon lies under 5 eV.", "The absorption of a small sphere of it in water has no strong, clear peak between 0.5 and 5 eV, but rises to 107 μm² per μm³ by 5 eV. The sphere's plasmon needs ε₁ near −3.5 and a small ε₂."]}, "run_times": {"this_property": ["r²SCAN single point with independent-particle optics (8 atoms, 7×7×7 k-mesh, 125 bands, k·p interpolation between the k-points): 47 s on 4 vCPUs (AMD EPYC)."]}}